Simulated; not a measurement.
{"formula": "LaIrIn2Bi", "space_group": "P4/mmm", "property": "orbital make-up of the electronic states", "method": {"name": "r²SCAN+rVV10, with Löwdin's projections of the states", "program": "our DFT code", "known_error": "In our tests on 61 crystals, our DFT code and VASP agreed within 0.05 eV on a centre and 1 point on a share nine times in ten, but another choice of orbitals often changes a share by 10 to 60% of itself, and typically moves a centre by 0.1 eV, or by 0.3 for an early metal's d and 0.7 for a metal's p."}, "notes": ["Our DFT code projects the states on free atoms' orbitals, made orthogonal by Löwdin's method, and our own script averages over energy, so counts and shares are approximate.", "A shell's centre is the mean energy of the middle 80% of its filled states, over all its element's atoms, and its marks are the means around their 10% and 90% points. Its count includes its share of the bonds, so a formally empty shell has one too.", "Energies are from the Fermi level, and states are counted down to −12 eV, or −17 for La 5d, In 5s, In 5p, Bi 6s and Bi 6p. A shell may have gaps between its marks, so its centre is a mean and needn't be a level. Weight in a distant band can pull a mark far out, and the centre too.", "Densities of states are of both spins, and are converged to about 5%, except beside narrow peaks and in dips. Those at the Fermi level are averaged over about 0.1 eV, so beside a steep edge they take in its tail.", "The rest of the states lies in shells that aren't named, such as most elements' outer s, or in no orbital, as between the atoms. Most metals' empty p shells aren't projected on, so their neighbours' counts and shares take in part of that weight.", "The d shell of La is wide enough to take in part of the neighbours' states, so its weight in the filled states and at the Fermi level can be too high.", "The f shell of La is empty in the free atom, so its count is mixed in from other states, and its weight in the filled states and at the Fermi level depends much on the projection.", "These states are calculated without spin–orbit coupling, which would split Bi 6p, In 5p and Ir 5d."], "caution": "The crystal's structure or ground state is in some doubt; see the notes after the results.", "structure": {"cell": {"a": 5.136, "c": 5.435}, "sites": [["La", "1a", 0, 0, 0], ["Ir", "1b", 0, 0, 0.5], ["In", "2e", 0, 0.5, 0.5], ["Bi", "1c", 0.5, 0.5, 0]], "relaxed_in": "r²SCAN+rVV10", "starting_structure": "a calculated one from the Alexandria database"}, "values": {"filled_shells": {"La 5d": {"electrons_per_atom": 2.0, "centre_eV": -2.63, "lower_mark_eV": null, "upper_mark_eV": -0.7}, "La 4f": {"electrons_per_atom": 0.3, "centre_eV": -1.62, "lower_mark_eV": -3.2, "upper_mark_eV": -0.3}, "Ir 5d": {"electrons_per_atom": 8.1, "centre_eV": -2.71, "lower_mark_eV": -3.9, "upper_mark_eV": -1.3}, "In 5s": {"electrons_per_atom": 1.3, "centre_eV": -5.24, "lower_mark_eV": -6.9, "upper_mark_eV": -1.7}, "In 5p": {"electrons_per_atom": 1.7, "centre_eV": null, "lower_mark_eV": null, "upper_mark_eV": -0.6}, "Bi 6s": {"electrons_per_atom": 1.8, "centre_eV": -10.23, "lower_mark_eV": -10.4, "upper_mark_eV": -7.9}, "Bi 6p": {"electrons_per_atom": 3.5, "centre_eV": -1.33, "lower_mark_eV": -3.9, "upper_mark_eV": -0.2}}, "states_at_the_fermi_level_per_eV_per_atom": 0.62, "mean_states_per_eV_per_atom_in_ranges_from_the_fermi_level": {"−1.5 to 0 eV": 0.74, "−0.3 to 0 eV": 0.59, "0 to 0.3 eV": 0.48, "0 to 1.5 eV": 0.28}, "shares_at_the_fermi_level_percent": {"Bi 6p": 41, "In 5p": 26, "In 5s": 11, "La 5d": 10, "Ir 5d": 6, "La 4f": 3, "Bi 6s": 1, "the rest": 3}, "states_at_the_fermi_level_per_eV_per_atom_of_its_element": {"La 5d": 0.3, "La 4f": 0.094, "Ir 5d": 0.19, "In 5s": 0.17, "In 5p": 0.39, "Bi 6s": 0.019, "Bi 6p": 1.26}}, "ground_state": {"method": "r²SCAN+rVV10", "program": "our DFT code", "energy_above_hull_meV_per_atom": 134, "magnetic_order": "none"}, "notes_on_the_results": {"notes": ["Part of In 5p lies far down, among the s bands, which pull its lower mark down to −7.4 eV, and can pull its centre too, which comes out at −2.75 eV, so neither is given as a value.", "Part of La 5d lies far down, among the s bands, which pull its lower mark down to −6.0 eV, so that isn't given as a value.", "Within 1.5 eV of the Fermi level the density of states, per eV and atom and averaged over about 0.1 eV, is highest (1.05) at −1.10 eV. It stays above half of that from −1.63 to +0.13 eV, which reaches beyond those 1.5 eV. Within 1.5 eV of the Fermi level it is lowest (0.14) at +0.75 eV.", "The remaining notes are on the crystal's structure and ground state.", "Spin–orbit coupling takes the ground state's density of states at the Fermi level from 0.62 to 0.87 per eV per atom. So large a change may come from a sharp peak, and is then unreliable."]}, "run_times": {"this_property": ["Our DFT code, r²SCAN+rVV10 single point with density of states (5 atoms, 7×7×7 k-mesh, 2,028-point k-mesh for the density of states): 31 s on 4 vCPUs (AMD EPYC)."]}}